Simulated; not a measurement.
{"formula": "MnFe3", "space_group": "I4/mmm", "property": "optical response and colour of a metal", "method": {"name": "r²SCAN", "program": "dft", "known_error": "In our tests on 21 metals, its reflectance near 633 nm missed the measured one by 4 percentage points in the median, but by 19 to 28 in copper, TiN and AuAl₂, and in an earlier test by 38 in VN."}, "notes": ["The spectrum is that of independent particles, without local fields or spin–orbit coupling. The free electrons' damping isn't calculated, but taken as 0.1 eV. The transitions between bands are smeared by 0.1 eV, and their lifetimes, which would smooth peaks and dips, are left out.", "A reflectance is a flat surface's at normal incidence, and the colour is that of its mirror reflection in daylight. They and ε are means over polarisations. The film is free-standing and has that mean ε, and the sunlight is AM1.5G. The sphere is far smaller than the wavelength, and a value for a range is a mean over photon energy.", "These are the figures of the magnetic order that is given, and can change much with that order. The plasma energy and colour can be far off if the moments are false. Its magnetic order, with its orbitals, has less symmetry than the structure, and so adds to any difference between polarisations. Domains, or warmth, would average that part out.", "The lowest plasmon is taken as the first energy at which ε₁ rises through zero with an ε₂ under 2, or under 5 if that zero is sharp. The strongest peak of energy loss can lie far higher. Over 8 eV ε₁ often grazes zero, so the plasmon can be many eV wide, and another zero could have counted. Its energy hasn't been tested against measurement.", "The remaining notes are on the crystal's structure and ground state.", "r²SCAN puts the magnetic metals Cr, Fe and Co too low in energy beside many of their compounds, so one that has been made can seem unstable, most of all where that element is among its competing phases.", "r²SCAN can give a metal moments that are too large, or that the real one lacks, and can choose the wrong order."], "caution": "The crystal's structure or ground state is in some doubt; see the notes after the results.", "structure": {"cell": {"a": 3.817, "c": 6.741}, "sites": [["Mn", "2a", 0, 0, 0], ["Fe", "2b", 0, 0, 0.5], ["Fe", "4d", 0, 0.5, 0.25]], "relaxed_in": "r²SCAN", "starting_structure": "a calculated one from the Alexandria database"}, "values": {"unscreened_plasma_energy_of_free_electrons_eV": 3.55, "least_unscreened_plasma_energy_over_polarisations_eV": 3.07, "polarisation_of_plasmon_and_onset": "across c", "lowest_plasmon_eV": 11.38, "interband_onset_eV": null, "reflectance_percent": {"450 nm": 59, "550 nm": 64, "633 nm": 66, "650 nm": 67}, "permittivity_at_633_nm": {"ε1": -9.6, "ε2": 30}, "interband_ε2": {"0.5 eV": 66, "0.75 eV": 54, "1 eV": 47, "1.25 eV": 46, "1.5 eV": 45, "2 eV": 29, "3 eV": 15, "5 eV": 6.2}, "plasmonic_quality_−ε1/ε2_at_633_nm": 0.32, "colour_CIELAB": {"L*": 84, "a*": 0, "b*": 4, "C*": 4}, "sunlight_absorbed_by_an_opaque_piece_percent": 36, "daylight_through_a_10_nm_film_percent": 17, "width_of_hyperbolic_range_eV": 0.0, "absorption_of_a_small_sphere_in_water_um2_per_um3": {"400 to 700 nm": 13, "700 to 1350 nm": 3.1}, "mean_interband_ε2_from_800_to_2500_nm": 50}, "ground_state": {"method": "r²SCAN", "program": "dft", "energy_above_hull_meV_per_atom": 106, "magnetic_order": "ferrimagnetic"}, "notes_on_the_results": {"notes": ["The free electrons' plasma energy is 3.55 eV (3.8 across c and 3.1 along c). The plasmon is given for light polarised across c, where the crystal conducts best. That polarisation's ε₁ first rises through zero at 0.82 eV, but with an ε₂ of 52 that is too damped to count as a plasmon. The lowest zero that is sharp, or has little loss, is the plasmon at 11.38 eV.", "For light polarised across c, the ε₂ of the transitions between bands is already over 1 at 0.3 eV, the lowest energy that is looked at, so no onset is given. A clear window, in which it stays under 1 just above the plasmon, is looked for only where the plasmon lies under 5 eV.", "The absorption of a small sphere of it in water has no strong, clear peak between 0.5 and 5 eV, but rises to 86 μm² per μm³ by 5 eV. The sphere's plasmon needs ε₁ near −3.5 and a small ε₂.", "From 0.35 eV to 0.82 eV, ε₁ is negative for one polarisation and positive for another, and that is the widest of several such stretches. But to count as hyperbolic it has to be larger in size than ε₂ in both, and no such range is 0.05 eV wide. Within that stretch it comes nearest at 0.52 eV, where ε is −16 + 85i across c and 26 + 49i along c.", "The remaining notes are on the crystal's structure and ground state.", "The crystal's relaxation moved far from the starting structure.", "The crystal's relaxation began in space group Pmmn with 8 atoms in the primitive cell, and ended within 0.03 Å of the higher symmetry of space group I4/mmm.", "In its magnetic order, a distortion shifts atoms by up to 0.03 Å, which is averaged out in the structure that is given."]}, "run_times": {"this_property": ["r²SCAN single point with independent-particle optics (8 atoms, 810 k-points, 72 empty bands, k·p interpolation between the k-points, spin-polarised): 61 min on 4 vCPUs (AMD EPYC)."]}}